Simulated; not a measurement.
{"material": "amorphous Zn₅₈In₂₃Sn₁₉ oxide", "nominal_atomic_percent": {"In": 9.98, "O": 56.62, "Sn": 8.24, "Zn": 25.16}, "how_its_cells_were_made": "The learned potential PET-MAD-S 1.6 cooled 6 melts of about 100 atoms (starting temperature 3300 to 3600 K) at 73 to 78 K/ps, with its pressure corrected to DFT's, to 45% of their starting temperature, and then to 300 K in a few ps. VASP, in r²SCAN+rVV10 without spin, then relaxed each glass's atoms and volume at 0 K. Springs kept the hot anions from pairing. So fast a quench leaves more disorder than a real glass has, and the composition may really crystallise or unmix.", "cell": "Number 1 of 6. One cell's values scatter about the glass's.", "atoms_in_the_cell": {"In": 10, "O": 56, "Sn": 8, "Zn": 25}, "structure": {"method": "A learned potential's quench, last relaxed in r²SCAN+rVV10 by our DFT code.", "cubic_cell_side_angstrom": 10.722, "positions_angstrom": {"In": [[3.85, 9.59, 10.19], [3.64, 2.07, 0.03], [2.66, 2.66, 3.15], [5.4, 2.88, 5.1], [9.04, 6.11, 9.11], [0.64, 3.05, 6.04], [8.87, 7.83, 3.74], [0.71, 4.21, 0.46], [6.41, 3.62, 9.59], [7.38, 8.5, 6.94]], "O": [[4.52, 8.83, 2.95], [4.19, 5.92, 1.0], [0.2, 10.4, 8.17], [1.88, 3.93, 7.38], [10.63, 3.6, 2.55], [7.16, 0.39, 1.35], [0.04, 7.0, 4.6], [1.73, 5.59, 9.78], [6.06, 9.95, 6.1], [8.9, 9.72, 5.88], [10.34, 5.79, 7.61], [5.94, 8.96, 0.05], [4.05, 9.34, 8.15], [1.7, 4.19, 4.46], [6.09, 6.41, 3.04], [9.93, 2.47, 7.7], [7.17, 4.01, 4.96], [7.32, 3.45, 2.22], [8.77, 1.39, 3.61], [6.81, 5.45, 0.17], [4.18, 3.55, 9.21], [5.36, 2.06, 7.07], [2.73, 1.2, 7.67], [7.49, 7.32, 8.61], [9.05, 5.56, 3.17], [4.74, 3.54, 3.16], [2.41, 0.42, 10.44], [2.67, 8.42, 0.7], [0.52, 6.17, 1.47], [7.68, 1.97, 9.74], [8.26, 7.68, 1.63], [1.59, 0.81, 2.69], [4.5, 4.54, 6.21], [2.24, 9.72, 4.68], [7.18, 9.2, 3.73], [5.11, 0.65, 9.67], [4.17, 1.03, 1.9], [0.44, 2.26, 10.32], [8.11, 10.1, 8.59], [10.05, 9.42, 2.98], [5.97, 1.16, 4.03], [10.25, 7.72, 10.08], [0.37, 1.0, 5.62], [9.93, 10.46, 0.45], [2.5, 6.54, 3.64], [2.45, 6.84, 6.52], [4.73, 6.42, 8.78], [7.33, 4.56, 7.99], [5.54, 7.23, 6.07], [9.42, 4.59, 10.49], [3.24, 2.1, 5.17], [5.43, 3.1, 0.65], [7.95, 1.48, 6.28], [9.69, 4.01, 5.35], [8.12, 7.01, 5.55], [2.5, 3.41, 1.2]], "Sn": [[6.97, 0.08, 10.09], [9.57, 0.56, 7.03], [7.49, 0.16, 4.84], [5.65, 4.88, 1.85], [8.81, 3.51, 3.57], [3.61, 2.99, 7.34], [5.99, 1.84, 2.17], [0.59, 5.5, 3.32]], "Zn": [[6.38, 8.49, 1.99], [3.12, 5.46, 5.19], [1.49, 5.81, 7.87], [9.68, 5.96, 5.9], [1.29, 1.08, 8.94], [6.67, 5.91, 4.78], [3.24, 10.29, 2.89], [5.35, 8.64, 4.67], [5.82, 5.64, 7.34], [9.92, 8.55, 1.15], [8.56, 5.74, 1.26], [1.35, 7.25, 0.01], [9.43, 2.7, 9.61], [9.01, 0.25, 2.07], [6.1, 7.14, 10.01], [3.62, 5.34, 9.98], [3.98, 7.64, 7.37], [2.39, 0.42, 5.94], [8.21, 3.38, 6.7], [4.93, 0.22, 7.53], [9.84, 9.45, 9.4], [1.77, 7.9, 4.98], [0.84, 0.78, 0.91], [3.49, 7.32, 2.15], [0.46, 10.59, 4.0]]}}, "density": {"method": "The volume that VASP's r²SCAN+rVV10 gave after the learned potential's quench.", "known_error": "It was 4% from the measured density (root mean square) in 45 oxide glasses and dense films.", "g_per_cm3": 6.24}, "thermal_conductivity": {"method": "Calculated by the harmonic theory of Allen and Feldman, in r²SCAN+rVV10 without spin, by our plane-wave PAW DFT code. That relaxed the cell's atoms again at its volume, to 0.003 eV/Å, and found its force constants by perturbation theory, at 500 eV and Γ. They were interpolated to 4×4×4 wavevectors, with the long-ranged forces of the Born charges. A mode's diffusivity sums its couplings to the others by the heat flux, and we gave that sum's delta function a Gaussian's standard deviation of 0.98 meV, which is four spacings of the lower half of the modes. The modes have Bose–Einstein statistics, and the structure is frozen at every temperature. Anharmonicity, the long free paths of sound waves, any electrons' heat and a film's interfaces are left out.", "known_error": "It usually reads low, and it failed its check on films. For about 55 bulk oxide glasses at room temperature, it gave a median 0.8 of the measured value, and 0.65 to 1.1 for eight in ten. About a quarter of those were measured as diffusivities, which we multiplied by our own heat capacities. For 19 oxide and nitride films the median was 0.8 too, but that range was 0.5 to 1.6, and it predicted the changes between one laboratory's films no better than assuming none. In–Zn and In–Ga–Zn oxides read 0.45 to 0.75, and no oxide of Hf or Zr could be checked. Other temperatures are nearly unchecked, and the cold values can be much lower still, as Si₃N₄'s was at 100 K.", "at_300_k_w_per_m_k": 0.765, "along_x_y_and_z_at_300_k_w_per_m_k": [0.744, 0.751, 0.802], "by_temperature_w_per_m_k": {"100 K": 0.441, "150 K": 0.573, "200 K": 0.662, "250 K": 0.724, "300 K": 0.765, "400 K": 0.816, "500 K": 0.843, "600 K": 0.858}}, "dielectric_response": {"method": "Perturbation theory in r²SCAN+rVV10 by our DFT code, on a shifted 2×2×2 mesh, with the ions' part from the harmonic modes at Γ. One soft mode can dominate that part in a cell.", "known_error": "These weren't themselves checked against measurements. In 356 oxide cells both constants were a median 2% above those of a method in VASP, whose static constant erred by about 25% against measured oxides. That one was 1.6 to 1.8 times too high for five of nine films with much La or Zr, and only 0.4 to 0.6 of the four highest measured constants, those of Nb₂O₅, SrTa₂O₆, LaLuO₃ and a bismuth borate.", "electronic_dielectric_constant": 4.37, "static_dielectric_constant": 15.4, "mean_born_charges_e": {"In": 3.25, "O": -2.09, "Sn": 3.9, "Zn": 2.13}}, "run_times": ["r²SCAN+rVV10 relaxation, perturbation theory with a field and Allen–Feldman sums in our DFT code (99 atoms): 623 s on 16 vCPUs (AMD EPYC)."]}